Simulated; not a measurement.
{"material": "Hf0.5Zr0.5O2 with uncompensated vacancies on 3.12% of the O sites, as a (001) film at 0% biaxial strain", "wanted": "its permittivity, stiffness and piezoelectric constants", "series": ["Hf0.5Zr0.5O2 with n uncompensated anion vacancies, in a cell of 32 formula units, as a (001) film at 0% strain: the number n changes", "Fluorite oxides with 2 uncompensated anion vacancies, in a cell of 32 formula units, as a (001) film at 0% strain: the host changes", "Hf0.5Zr0.5O2 with 2 uncompensated anion vacancies, in a cell of 32 formula units, as a (001) film: the strain changes"], "method": "Plane-wave PAW DFT in our DFT code, at 0 K, in a neutral periodic cell of 32 formula units, Hf16Zr16O62, with a smooth cutoff centred at 570 eV (510 in HSE06). Structures were searched with the learned potential PET-MAD, and relaxed on the forces of r²SCAN+rVV10. The cations are in one fixed quasi-random arrangement. Vacancies and guest anions are on the lowest sites that a search of each stress-free phase found. The search for the tetragonal phase leans against forms in which Hf and Zr lose their eighth bond, so such a form can lie lower. The film is a bulk cell with no surfaces, whose plane is held at this strain from the same composition's stress-free polar phase (positive is tensile). It can stretch and shear out of that plane. The other phases are clamped to that plane, each in the lowest of the orientations that fit it best. One that wasn't found may last in an orientation that fits less well. Values in r²SCAN, PBEsol and LDA are each relaxed again in that functional, on its own lattice. Gaps are between the last filled and the first empty level on four k-points that include Γ, after a search for lower electronic states, and HSE06's are on the r²SCAN+rVV10 structures. Optical permittivities and Born charges are by perturbation theory, on k-points that our DFT code refines. The ions' harmonic response, the stiffness and the Berry phases are by finite differences on the k-point (¼, ¼, ¼).", "definitions": "Permittivities are relative and at fixed strain, stiffnesses are at fixed field, and piezoelectric constants are the proper ones. All are those of one domain, with no part from moving walls, hopping defects or a change of phase. Axes 1, 2 and 3 are x, y and z, which lie along or near each cell's a, b and c. In the polar phase a is the long axis, and c points along the polarisation as counted from the fluorite structure. The tetragonal phase has a cell like the fluorite's, and its fourfold axis is that of its largest shift, which is usually a. d33f is along the normal of the film, with the plane across it clamped. A mean is a third of the trace. Stiffnesses are the slopes of the stress in the strained state, and C13 is that of σ3. The effective polar frequency is that at which one vibration with all the Born charges' strength would give the ions' part of the permittivity. The shifts are means along axis 3, for a field or a strain along it, and linearity is tested only there. Coordinations are Hoppe's effective ones.", "known_errors": ["Mean errors of r²SCAN+rVV10 against measurements at room temperature, with marks that were set beforehand: monoclinic and polar fluorites' static permittivity, 17% on 4 values (mark 25%); bulk yttria-stabilised zirconia's static permittivity, 21% on 4 values (mark 20%) and 44% on 1 change with doping, which misses; doped tetragonal and cubic films' static permittivity, 41% on 6 values (mark 25%), which misses; yttria-stabilised zirconia's optical permittivity, 9% on 1 value (mark 10%).", "For HfO2 and its alloys alone, the sizes were off by these amounts: static permittivity −31 to +145% (8 values).", "For ZrO2 and its alloys alone, the sizes were off by these amounts: static permittivity −11 to +27% (6 values); optical permittivity +9% (1 value).", "Laboratories differ by up to about half on these permittivities. Stiffnesses, piezoelectric constants, strained films and uncompensated vacancies weren't checked against measurements.", "Against denser k-meshes, in one or two doped cells, the semilocal permittivities, stiffnesses and e33 moved by 0.2% at most, and the shears' e by under 2%, but the one k-point splits tetragonal HfO2's two equal principal values by up to 6%.", "In 16 polar cells VASP, along our DFT code's patterns of shifts, differed on average by 2.9% in the ions' part of ε33, 3.7% in e33 and 0.6% in C33.", "In 3 doped hafnias, the standard deviation between two or three quasi-random arrangements was 0 to 2% in the monoclinic phase's mean static permittivity, 1 to 5% in the polar one's, 18 to 39% in the tetragonal one's and 7 to 43% in e33.", "In 5 doped zirconias, the standard deviation between two or three quasi-random arrangements was 0 to 1% in the monoclinic phase's mean static permittivity, 1 to 10% in the polar one's, 2 to 7% in the tetragonal one's and 3 to 32% in e33."], "phases": {"polar orthorhombic (Pca2₁)": {"mean_static_permittivity": {"r²SCAN+rVV10": 22.9, "r²SCAN": 23.5, "PBEsol": 24.1, "LDA": 22.8}, "static_permittivity_normal_to_the_film": {"r²SCAN+rVV10": 23.6, "r²SCAN": 24.3, "PBEsol": 24.4, "LDA": 22.9}, "static_permittivity_11_22_33": {"r²SCAN+rVV10": [20.3, 24.6, 23.6], "r²SCAN": [20.8, 25.5, 24.3], "PBEsol": [21.6, 26.4, 24.4], "LDA": [20.5, 24.9, 22.9]}, "mean_optical_permittivity": {"r²SCAN+rVV10": 5.29, "r²SCAN": 5.27, "PBEsol": 5.81, "LDA": 5.83}, "e33_C_per_m2": {"r²SCAN+rVV10": -1.84, "r²SCAN": -1.66, "PBEsol": -1.76, "LDA": -1.97}, "e31_C_per_m2": {"r²SCAN+rVV10": -1.41, "r²SCAN": -1.62, "PBEsol": -1.34, "LDA": -1.1}, "e32_C_per_m2": {"r²SCAN+rVV10": -1.6, "r²SCAN": -1.58, "PBEsol": -1.52, "LDA": -1.48}, "e15_C_per_m2": {"r²SCAN+rVV10": -0.21, "r²SCAN": -0.25, "PBEsol": -0.21, "LDA": -0.15}, "e24_C_per_m2": {"r²SCAN+rVV10": 0.67, "r²SCAN": 0.67, "PBEsol": 0.72, "LDA": 0.73}, "d33f_pm_per_V": {"r²SCAN+rVV10": -5.23, "r²SCAN": -4.61, "PBEsol": -5.19, "LDA": -5.76}, "C11_C22_C33_GPa": {"r²SCAN+rVV10": [388, 386, 353], "r²SCAN": [370, 386, 360], "PBEsol": [374, 370, 339], "LDA": [406, 387, 343]}, "C23_C13_C12_GPa": {"r²SCAN+rVV10": [122, 114, 155], "r²SCAN": [123, 108, 146], "PBEsol": [121, 114, 152], "LDA": [128, 129, 171]}, "C44_C55_C66_GPa": {"r²SCAN+rVV10": [93, 95, 134], "r²SCAN": [91, 89, 129], "PBEsol": [86, 89, 128], "LDA": [91, 98, 137]}, "gap_eV": {"r²SCAN+rVV10": 1.73, "r²SCAN": 1.71, "PBEsol": 1.41, "LDA": 1.38, "HSE06": 2.36}, "lattice_constants_A": {"r²SCAN+rVV10": [5.247, 5.041, 5.044], "r²SCAN": [5.261, 5.052, 5.06], "PBEsol": [5.238, 5.036, 5.036], "LDA": [5.195, 4.998, 4.992]}, "what_explains_them_in_r²SCAN+rVV10": {"volume_per_cation_site_A3": 33.35, "density_g_per_cm3": 8.258, "by_element": {"Hf": {"coordination": 6.7, "bond_A": 2.132, "bader_charge_e": 2.71, "mean_born_charge_e": 5.29, "shift_against_O_pm_per_MV_per_cm": 0.72, "shift_against_O_pm_per_percent_of_strain": -1.22}, "Zr": {"coordination": 6.4, "bond_A": 2.14, "bader_charge_e": 2.55, "mean_born_charge_e": 5.12, "shift_against_O_pm_per_MV_per_cm": 0.8, "shift_against_O_pm_per_percent_of_strain": -1.41}, "O": {"coordination": 3.4, "bond_A": 2.135, "bader_charge_e": -1.36, "mean_born_charge_e": -2.69}}, "mean_stress_in_the_plane_GPa": 0.0, "anions'_mean_polar_shift_A": 0.306, "vacancies'_and_guest_anions'_sites": [{"what": "anion vacancy", "bonded_sites": ["Zr", "Zr", "Zr", "Zr"], "nearest_vacancy_A": 3.5}, {"what": "anion vacancy", "bonded_sites": ["Hf", "Zr", "Zr", "Zr"], "nearest_vacancy_A": 3.5}], "effective_polar_frequency_per_cm": 315, "ions'_part_of_the_permittivity_33": {"linear": 18.5, "between fields of ±1 MV/cm": 18.5}, "with_the_ions_clamped": {"e33_C_per_m2": 0.65, "C33_GPa": 420}, "ions'_part_of_e33_C_per_m2": {"linear": -2.49, "between strains of ±0.5%": -2.49}}}, "tetragonal (P4₂/nmc)": {"orientation": "It has its fourfold axis in the film's plane.", "mean_static_permittivity": {"r²SCAN+rVV10": 66.3, "r²SCAN": 81.3, "PBEsol": 74.8, "LDA": 56.4}, "static_permittivity_normal_to_the_film": {"r²SCAN+rVV10": 92.8, "r²SCAN": 115.7, "PBEsol": 105.0, "LDA": 76.0}, "static_permittivity's_principal_values": {"r²SCAN+rVV10": [17.8, 88.1, 93.0], "r²SCAN": [17.9, 110.2, 115.8], "PBEsol": [19.0, 99.3, 106.0], "LDA": [19.1, 73.2, 77.0]}, "mean_optical_permittivity": {"r²SCAN+rVV10": 5.32, "r²SCAN": 5.29, "PBEsol": 5.84, "LDA": 5.91}, "gap_eV": {"r²SCAN+rVV10": 1.36, "r²SCAN": 1.38, "PBEsol": 1.05, "LDA": 0.97, "HSE06": 1.97}, "lattice_constants_A": {"r²SCAN+rVV10": [5.247, 5.041, 5.054], "r²SCAN": [5.261, 5.052, 5.067], "PBEsol": [5.238, 5.036, 5.045], "LDA": [5.195, 4.998, 5.0]}, "share_of_Hf_and_Zr_with_eight_bonds_of_those_that_vacancies_allow": {"r²SCAN+rVV10": 1.0, "r²SCAN": 1.0, "PBEsol": 1.0, "LDA": 1.0}, "what_explains_them_in_r²SCAN+rVV10": {"angles_deg": [90.0, 90.2, 90.0], "volume_per_cation_site_A3": 33.42, "density_g_per_cm3": 8.24, "by_element": {"Hf": {"coordination": 6.3, "bond_A": 2.129, "bader_charge_e": 2.73, "mean_born_charge_e": 5.38, "shift_against_O_pm_per_MV_per_cm": 3.8}, "Zr": {"coordination": 6.2, "bond_A": 2.153, "bader_charge_e": 2.55, "mean_born_charge_e": 5.11, "shift_against_O_pm_per_MV_per_cm": 3.47}, "O": {"coordination": 3.2, "bond_A": 2.14, "bader_charge_e": -1.36, "mean_born_charge_e": -2.71}}, "mean_stress_in_the_plane_GPa": 1.4, "anions'_mean_tetragonal_shift_along_a_b_c_A": [0.28, 0.0, 0.01], "vacancies'_and_guest_anions'_sites": [{"what": "anion vacancy", "bonded_sites": ["Hf", "Zr", "Zr", "Zr"], "nearest_vacancy_A": 4.4}, {"what": "anion vacancy", "bonded_sites": ["Zr", "Zr", "Zr", "Zr"], "nearest_vacancy_A": 4.4}], "effective_polar_frequency_per_cm": 168, "ions'_part_of_the_permittivity_33": {"linear": 87.3, "between fields of ±1 MV/cm": 86.3}}}, "monoclinic (P2₁/c)": {"orientation": "It has its long axis (when stress-free) along the film's normal and its twofold axis in the film's plane.", "mean_static_permittivity": {"r²SCAN+rVV10": 18.8, "r²SCAN": 19.2, "PBEsol": 19.8, "LDA": 18.9}, "static_permittivity_normal_to_the_film": {"r²SCAN+rVV10": 15.7, "r²SCAN": 16.0, "PBEsol": 16.4, "LDA": 15.6}, "static_permittivity's_principal_values": {"r²SCAN+rVV10": [15.5, 19.8, 21.2], "r²SCAN": [15.7, 20.3, 21.4], "PBEsol": [16.2, 20.8, 22.4], "LDA": [15.5, 19.7, 21.5]}, "mean_optical_permittivity": {"r²SCAN+rVV10": 5.18, "r²SCAN": 5.14, "PBEsol": 5.68, "LDA": 5.72}, "gap_eV": {"r²SCAN+rVV10": 1.21, "r²SCAN": 1.18, "PBEsol": 0.84, "LDA": 0.8, "HSE06": 1.75}, "lattice_constants_A": {"r²SCAN+rVV10": [5.247, 5.041, 5.24], "r²SCAN": [5.261, 5.052, 5.273], "PBEsol": [5.238, 5.036, 5.249], "LDA": [5.195, 4.998, 5.195]}, "what_explains_them_in_r²SCAN+rVV10": {"angles_deg": [98.5, 90.1, 90.0], "volume_per_cation_site_A3": 34.27, "density_g_per_cm3": 8.037, "by_element": {"Hf": {"coordination": 6.8, "bond_A": 2.127, "bader_charge_e": 2.72, "mean_born_charge_e": 5.28, "shift_against_O_pm_per_MV_per_cm": 0.42}, "Zr": {"coordination": 6.3, "bond_A": 2.137, "bader_charge_e": 2.52, "mean_born_charge_e": 5.0, "shift_against_O_pm_per_MV_per_cm": 0.44}, "O": {"coordination": 3.4, "bond_A": 2.132, "bader_charge_e": -1.35, "mean_born_charge_e": -2.65}}, "mean_stress_in_the_plane_GPa": -0.6, "vacancies'_and_guest_anions'_sites": [{"what": "anion vacancy", "bonded_sites": ["Zr", "Zr", "Zr", "Zr"], "nearest_vacancy_A": 2.5}, {"what": "anion vacancy", "bonded_sites": ["Zr", "Zr", "Zr"], "nearest_vacancy_A": 2.5}], "effective_polar_frequency_per_cm": 352, "ions'_part_of_the_permittivity_33": {"linear": 10.8, "between fields of ±1 MV/cm": 10.8}}}}, "r²SCAN+rVV10_structure_of_the_polar_phase": {"cell_A": [[10.495, 0.0, 0.0], [0.0, 10.082, 0.0], [-0.011, 0.01, 10.087]], "fractional_positions": {"Hf": "0.9846 0.9921 0.0001; 0.9839 0.9897 0.5004; 0.0173 0.7597 0.2504; 0.9843 0.4906 0.4987; 0.0164 0.2583 0.7504; 0.7338 0.7573 0.4998; 0.7330 0.2585 0.4998; 0.5162 0.7581 0.7491; 0.5169 0.7597 0.2494; 0.4842 0.4910 0.9982; 0.4835 0.4912 0.5001; 0.5155 0.2599 0.7493; 0.2657 0.9917 0.2501; 0.2337 0.7606 0.9993; 0.2343 0.7591 0.5004; 0.2326 0.2590 0.0009", "Zr": "0.0157 0.7575 0.7500; 0.9865 0.4906 0.0050; 0.0126 0.2603 0.2525; 0.7656 0.9913 0.7490; 0.7672 0.9902 0.2523; 0.7348 0.7578 0.0004; 0.7668 0.4904 0.7512; 0.7665 0.4924 0.2491; 0.7337 0.2568 0.9997; 0.4837 0.9909 0.9992; 0.4840 0.9906 0.5007; 0.5153 0.2583 0.2499; 0.2652 0.9920 0.7493; 0.2662 0.4915 0.7491; 0.2685 0.4951 0.2481; 0.2314 0.2575 0.4974", "O": "0.8674 0.8567 0.8754; 0.8821 0.8537 0.6239; 0.8694 0.8510 0.3756; 0.8843 0.8544 0.1250; 0.9345 0.5878 0.8149; 0.8163 0.5858 0.5626; 0.9413 0.5848 0.3145; 0.8162 0.5849 0.0655; 0.8697 0.3541 0.8808; 0.8828 0.3525 0.6241; 0.8679 0.3528 0.3692; 0.9348 0.0899 0.8178; 0.8152 0.0876 0.5645; 0.9361 0.0851 0.3192; 0.8178 0.0901 0.0707; 0.6165 0.8932 0.8743; 0.6327 0.8926 0.6248; 0.6175 0.8939 0.3753; 0.6331 0.8941 0.1247; 0.6848 0.6610 0.8164; 0.5670 0.6594 0.5679; 0.6875 0.6650 0.3162; 0.5661 0.6590 0.0691; 0.6164 0.3950 0.8744; 0.6327 0.3942 0.6244; 0.6158 0.3942 0.3759; 0.6370 0.3926 0.1245; 0.6846 0.1620 0.8147; 0.5658 0.1616 0.5674; 0.6846 0.1607 0.3190; 0.5646 0.1599 0.0680; 0.3672 0.8537 0.8738; 0.3830 0.8524 0.6244; 0.3671 0.8541 0.3737; 0.3819 0.8545 0.1248; 0.4358 0.5879 0.8172; 0.3173 0.5897 0.5669; 0.4383 0.5901 0.3178; 0.3159 0.5893 0.0630; 0.3677 0.3536 0.8745; 0.3835 0.3546 0.6241; 0.3623 0.3591 0.3744; 0.3840 0.3559 0.1228; 0.4355 0.0885 0.8150; 0.3142 0.0852 0.5643; 0.4337 0.0887 0.3168; 0.3141 0.0894 0.0671; 0.1171 0.8957 0.8757; 0.1326 0.8932 0.6241; 0.1186 0.8958 0.3749; 0.1328 0.8973 0.1253; 0.1857 0.6619 0.8180; 0.0668 0.6597 0.5659; 0.1849 0.6608 0.3200; 0.0671 0.6644 0.0689; 0.1187 0.3946 0.8738; 0.1309 0.3970 0.6165; 0.1304 0.3949 0.1317; 0.1859 0.1633 0.8166; 0.0652 0.1577 0.5715; 0.1846 0.1637 0.3139; 0.0639 0.1644 0.0613"}}, "run_times": ["one phase's search with PET-MAD, and its r²SCAN+rVV10 relaxations in our DFT code, 3 runs (96 atoms): 60 to 85 s each on 4 vCPUs (AMD EPYC).", "r²SCAN+rVV10 single points in our DFT code with a vacancy on each distinct site, and relaxations with steps from PET-MAD, 4 runs (94 to 95 atoms): 2,392 to 3,809 s each on 4 vCPUs (AMD EPYC).", "r²SCAN+rVV10 single points in our DFT code with a vacancy on each distinct site, and relaxations with steps from PET-MAD, 2 runs (94 atoms): 1,527 to 1,548 s each on 8 vCPUs (AMD EPYC).", "one phase's r²SCAN+rVV10 relaxations in our DFT code as a clamped film, with starts and steps from PET-MAD, 3 runs (94 atoms): 188 to 2,410 s each on 8 vCPUs (AMD EPYC, Intel Xeon).", "r²SCAN+rVV10 relaxations and responses to fields and strains, for 3 phases, in our DFT code (94 atoms): 3,971 s on 16 vCPUs (AMD EPYC).", "the phases relaxed again in r²SCAN, in our DFT code, with steps from PET-MAD (94 atoms): 365 s on 8 vCPUs (AMD EPYC).", "r²SCAN relaxations and responses to fields and strains, for 3 phases, in our DFT code (94 atoms): 1,781 s on 16 vCPUs (AMD EPYC).", "the phases relaxed again in PBEsol, in our DFT code, with steps from PET-MAD (94 atoms): 681 s on 8 vCPUs (Intel Xeon).", "PBEsol relaxations and responses to fields and strains, for 3 phases, in our DFT code (94 atoms): 1,260 s on 16 vCPUs (AMD EPYC).", "the phases relaxed again in LDA, in our DFT code, with steps from PET-MAD (94 atoms): 291 s on 8 vCPUs (AMD EPYC).", "LDA relaxations and responses to fields and strains, for 3 phases, in our DFT code (94 atoms): 1,808 s on 16 vCPUs (Intel Xeon).", "HSE06 single points in our DFT code, with a search for lower electronic states (94 atoms): 80 s on one H100."]}